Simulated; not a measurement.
{"formula": "Rb2CoBr4", "space_group": "Pnma", "property": "electric field gradients and quadrupole couplings", "method": {"name": "r²SCAN+U+rVV10 (U = 2.3 eV on Co)", "program": "dft", "known_error": "In our tests on 74 crystals, none a known magnet or with a U, 83 quadrupole couplings lay typically 10% from the measured ones, but small ones can be far off, and in four salts with nearly degenerate d orbitals Fe's Mössbauer splittings were mostly 1.6 to 3 times too large."}, "notes": ["The gradients are for atoms at rest. Vzz is the tensor's principal value of largest size. A coupling is the size of eQVzz/h, for the isotope's tabulated quadrupole moment Q (Stone, IAEA, INDC(NDS)-0833, 2021). A site's number counts its element's sites in the structure's order.", "The gradients are those of the magnetic state, whose order, uneven filling of the orbitals or slight distortion can give a site a gradient or an asymmetry that the structure's symmetry forbids. Where it makes a site's atoms differ, the largest is given. An NQR line leaves out the hyperfine field of that order, which would split it.", "The remaining notes are on the crystal's structure and ground state.", "In our tests on five chlorides and bromides, the gap in r²SCAN with a U was up to 1.5 eV too narrow.", "r²SCAN+U+rVV10 can choose the wrong magnetic order, or give one to a crystal that really has none."], "caution": "Some of these results are doubtful; see the notes after them.", "values": {"sites": {"Rb1": {"Vzz_1e21_V_per_m2": -2.19, "asymmetry": 0.98, "isotope": "87Rb", "quadrupole_coupling_size_MHz": 7.08, "highest_NQR_line_MHz": 4.07}, "Rb2": {"Vzz_1e21_V_per_m2": 1.45, "asymmetry": 0.73, "isotope": "87Rb", "quadrupole_coupling_size_MHz": 4.68, "highest_NQR_line_MHz": 2.54}, "Co": {"Vzz_1e21_V_per_m2": -0.82, "asymmetry": 0.79, "isotope": "59Co", "quadrupole_coupling_size_MHz": 8.37, "highest_NQR_line_MHz": 1.67}, "Br1": {"Vzz_1e21_V_per_m2": 18.6, "asymmetry": 0.02, "Vzz_axis": "towards a neighbouring Co", "isotope": "79Br", "quadrupole_coupling_size_MHz": 139, "highest_NQR_line_MHz": 69.3}, "Br2": {"Vzz_1e21_V_per_m2": 17.2, "asymmetry": 0.06, "Vzz_axis": "towards a neighbouring Co", "isotope": "79Br", "quadrupole_coupling_size_MHz": 128, "highest_NQR_line_MHz": 64.2}, "Br3": {"Vzz_1e21_V_per_m2": 16.7, "asymmetry": 0.15, "Vzz_axis": "towards a neighbouring Co", "isotope": "79Br", "quadrupole_coupling_size_MHz": 125, "highest_NQR_line_MHz": 62.5}}}, "structure": {"cell": {"a": 9.687, "b": 7.48, "c": 13.16}, "sites": [["Rb", "4c", 0.0201, 0.25, 0.1704], ["Rb", "4c", 0.3766, 0.25, 0.9149], ["Co", "4c", 0.2744, 0.25, 0.5753], ["Br", "4c", 0.0217, 0.25, 0.9076], ["Br", "4c", 0.184, 0.25, 0.4046], ["Br", "8d", 0.1751, 0.508, 0.6544]], "relaxed_in": "r²SCAN+U+rVV10 (U = 2.3 eV on Co)", "starting_structure": "a calculated one from the Materials Project"}, "ground_state": {"method": "r²SCAN+U+rVV10", "program": "dft", "energy_above_hull_meV_per_atom": 0, "magnetic_order": "antiferromagnetic"}, "notes_on_the_results": {"notes": ["By Löwdin's projections, Br1's p orbital along the axis of Vzz holds 1.78 electrons, and the two across it 1.94 each on average; Br2's p orbital along the axis of Vzz holds 1.79 electrons, and the two across it 1.94 each on average; Br3's p orbital along the axis of Vzz holds 1.79 electrons, and the two across it 1.94 each on average. These counts move charge from anions to cations, so they compare only between sites with like neighbours, and to about 0.03 electron. In our tests an imbalance of under 0.2 electron followed the gradient poorly.", "Where the asymmetry is near 1, Vzz's sign and axis say little.", "The remaining notes are on the crystal's structure and ground state.", "The electrons with a U may settle in several states, and this is the lowest that a search found in this cell."]}, "run_times": {"this_property": ["r²SCAN+U+rVV10 single point with electric field gradients (56 atoms, 24 k-points, spin-polarised): 3.9 min on 16 vCPUs (AMD EPYC).", "r²SCAN+U+rVV10 single point (56 atoms, 24 k-points, spin-polarised): 5.3 min on 16 vCPUs (AMD EPYC).", "Together these used 2.5 vCPU-hours."]}}